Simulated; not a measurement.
{"capacitor": "A film of polar (Pca2₁) Hf₀.₅Zr₀.₅O₂ (001), 8 cation planes thick, at the polar bulk's lattice, between Cu(111) electrodes", "model": "It's a periodic stack at 0 K, which starts as one domain with abrupt, coherent interfaces, though the search may move their outermost anions. One slab of the electrode joins the film's top to the next image's bottom, which shorts the capacitor. The cell's area is 79.2 Å², each plane has 6 of the film's cations, and the electrodes are strained onto it. The alloy is one ordered arrangement, with the same composition in every layer, so its gap can differ from a random alloy's. Unless a change is named, the film starts stoichiometric, with each face ending in half of a plane of O, one for each outermost cation. Polarisation is counted from the cubic fluorite's, with every O kept between its two planes of cations.", "method": "Plane-wave PAW DFT in VASP 6.6.1 at 520 eV, with 3 irreducible k-points, Gaussian smearing of 0.15 eV and no spin. For each face the learned potential PET-MAD proposed structures, from a basin-hopping search of the registry and the outermost atoms' places, at one orientation of the electrode. Where it found several low ones, they were ranked by three DFT steps each, in a film of 6 cation planes whose middle was held as in the bulk. The whole stack's atoms and its third cell vector were then relaxed in r²SCAN+rVV10, with PET-MAD proposing the steps. Every other method is a single point on that structure. A barrier is the distance from the Fermi level to the film's band edge, extrapolated to its outermost cations along the straight line of the electrostatic potential at its middle's atoms, whose slope is the field. In a polar (001) fluorite that line is fitted with a tail from each face, which falls to 31% a plane, so its field is the one that the middle would have without the faces' distortions. r²SCAN+rVV10's edges are those of a crystal that repeats the film's middle, on a Γ-centred mesh and without spin–orbit coupling. Each other method's edges are those, moved by its difference from r²SCAN+rVV10 in the bulk. r²SCAN+rVV10, PBEsol, LDA and RPBE, whose gaps are too small, are each self-consistent in the whole stack. The values with HSE06's edges keep r²SCAN+rVV10's potential and Fermi level in the stack. The polarisation is the Berry phase of the crystal that repeats the middle, and the displacement field adds the electrons' response to the film's field, by PBEsol's optical permittivity. A layer's offset is null where it lacks a fifth or more of the bulk's anions. A contact is a pair within 1.2 times the sum of its covalent radii, and isn't a bond where anions lie between two metals.", "known_errors": "These ideal interfaces miss our marks against measured ones, which are rough, oxidised and full of defects. Our 52 barriers with HSE06's edges are a mean of 0.6 eV (28%) off, counting three that we couldn't calculate as wholly wrong, and their changes between electrodes 0.47 eV (94%), with 71% of signs right. In GaN the Fermi level always came out too near the valence band, by up to 1.2 eV. In our own tests, HSE06 in the whole stack differed from its edges alone by a mean of 0.15 eV, and by up to 0.7 (25%). An electrode twice as thick moved two stacks' barriers by up to 0.07 eV (3%), and Quantum ESPRESSO matched VASP's PBEsol barriers to a mean of 0.01 eV (under 1%). The barriers' changes on switching also miss our mark. Eight are a mean of 0.7 eV (130%) from measured ones, which is worse than guessing no change. SrRuO₃'s screening length on BaTiO₃ is 2.1 and 3.4 times two measured ones. An electrode twice as thick moved two stacks' changes by 0.05 eV (14 and 10%). Faces of nearly the same energy can have very different barriers, and the search can miss a lower one. Between HfO₂, Hf₀.₅Zr₀.₅O₂ and ZrO₂ on one electrode, beyond the usual shift between those films, 30% of the barriers differed by over 0.25 eV (14% of their mean), and the worst by 2.5 eV, which can reverse the change on switching. So such a difference may come from the face that was found, and not from the film or electrode.", "numerical_checks": "The relaxation took 7 DFT points, and left a largest force of 0.026 eV/Å. With the faces' tails fitted, r²SCAN+rVV10's voltage across the film, as the top's barrier less the bottom's, is 0.86 V, where a plain line gives 0.47. A single point with spin ended with no moment over 0.05 µB. A finer k-mesh moves PBEsol's barriers by up to 0.003 eV (0.1% of its gap), and the voltage across the film from 0.813 to 0.816 V (by 0%).", "the_film's_bulk": {"lattice": "stress-free", "atoms_in_its_cell": 12, "that_cell's_r²SCAN+rVV10_edges_A": [5.245, 5.035, 5.057], "angles_deg": [90.0, 90.0, 90.0], "gaps_eV": {"r²SCAN+rVV10": 4.59, "PBEsol": 4.03, "LDA": 3.97, "RPBE": 4.14, "TASK": 5.33, "HSE06": 5.75}, "the_polar_phase's_r²SCAN+rVV10_polarisation_across_the_film_uC_per_cm2": 54.7, "its_PBEsol_optical_permittivity": 5.22}, "the_electrodes": {"crystal": "fcc Cu", "face": "Cu(111)", "r²SCAN+rVV10_bulk_a_b_c_A": [3.569, 3.569, 3.569], "principal_strains_to_fit_the_film_percent": [0.7, -4.8], "atomic_planes": 5, "atoms_in_its_first_plane": {"Cu": 15}}, "on_switching": {"about": "The downward state is the upward one inverted. Each polarity has its own lowest interfaces, so these include any change in their bonding or registry, which a real electrode may not follow. The effective screening length is ε₀ times the barrier's change over the displacement field's, and is negative where that bonding outweighs the imperfect screening.", "either_electrode": {"electron_barrier_with_the_polarisation_pointing_away_less_towards_it_eV": {"r²SCAN+rVV10": -0.86, "PBEsol": -0.81, "LDA": -0.79, "RPBE": -0.83, "the_methods_agree_in_sign": "yes", "PBEsol_on_a_finer_k-mesh": -0.82}, "r²SCAN+rVV10_effective_screening_length_A": -0.059}}, "polarised_upwards": {"outcome": "It stays polar, with 113% of the bulk's polarisation across its middle.", "between_the_outermost_cation_planes_A": 17.45, "barriers_at_the_bottom_and_top_eV": {"HSE06's edges on r²SCAN+rVV10's line-up": {"for_electrons": [2.31, 3.16], "for_holes": [3.48, 2.62]}, "r²SCAN+rVV10": {"for_electrons": [1.88, 2.74], "for_holes": [2.74, 1.88]}, "PBEsol": {"for_electrons": [1.61, 2.42], "for_holes": [2.45, 1.63]}, "LDA": {"for_electrons": [1.57, 2.36], "for_holes": [2.44, 1.64]}, "RPBE": {"for_electrons": [1.66, 2.49], "for_holes": [2.51, 1.68]}, "PBEsol_on_a_finer_k-mesh": {"for_electrons": [1.61, 2.42], "for_holes": [2.45, 1.63]}}, "upward_field_in_the_film_MV_per_cm": {"r²SCAN+rVV10": 4.9, "PBEsol": 4.7, "LDA": 4.6, "RPBE": 4.8}, "r²SCAN+rVV10_in_the_middle": {"upward_polarisation_of_its_structure_at_no_field_uC_per_cm2": 62.1, "upward_displacement_field_uC_per_cm2": 64.4, "strain_across_the_film_percent": -0.4}, "r²SCAN+rVV10_cation_planes_from_the_bottom": {"height_A": [0.0, 2.51, 5.04, 7.57, 10.09, 12.6, 15.09, 17.45], "cations'_offset_above_their_layer's_anions_A": [null, 0.31, 0.32, 0.33, 0.33, 0.34, 0.37, null], "that_offset_in_the_bulk_A": [0.29, 0.29, 0.29, 0.29, 0.29, 0.29, 0.29, 0.29], "states_at_the_Fermi_level_per_eV_and_cation": [0.04, 0.0019, 0.00012, 1.3e-05, 4.2e-05, 0.00051, 0.0052, 0.097], "nearest_phase_of_each_pair_of_neighbouring_layers": ["polar upwards", "polar upwards", "polar upwards", "polar upwards", "polar upwards", "polar upwards", "polar upwards, but distorted"], "cations'_mean_Bader_charge_e": [2.59, 2.67, 2.67, 2.67, 2.68, 2.68, 2.67, 2.48]}, "r²SCAN+rVV10_interfaces": {"bottom": {"outermost_cations_to_the_electrode's_first_plane_A": 2.89, "that_plane's_buckling_A": 0.59, "outermost_non-metals'_heights_beyond_those_cations_A": {"O": [1.18, 1.22, 1.23, 1.25, 1.26, 1.7]}, "contacts_from_the_film_to_the_electrode": [{"pair": "O–Cu", "per_nm2": 17.7, "shortest_and_mean_A": [1.96, 2.08]}, {"pair": "Zr–Cu", "per_nm2": 13.9, "shortest_and_mean_A": [2.94, 3.35]}, {"pair": "Hf–Cu", "per_nm2": 12.6, "shortest_and_mean_A": [2.98, 3.34]}], "Bader_charge_of_the_electrode's_nearer_half_e_per_nm2": 2.47, "outermost_non-metals'_mean_Bader_charges_e": {"O": -1.25}, "search": "PET-MAD relaxed 192 structures, and DFT tried 4. In J/m² over the chosen one they had 0.00, 0.00, 0.01, 0.00 in r²SCAN+rVV10, roughly, and -0.01, 0.00, 0.01, 0.01 on PET-MAD."}, "top": {"outermost_cations_to_the_electrode's_first_plane_A": 2.57, "that_plane's_buckling_A": 0.48, "outermost_non-metals'_heights_beyond_those_cations_A": {"O": [-0.02, 0.01, 0.12, 0.24, 0.38, 0.45]}, "contacts_from_the_film_to_the_electrode": [{"pair": "O–Cu", "per_nm2": 5.0, "shortest_and_mean_A": [2.15, 2.25]}, {"pair": "Hf–Cu", "per_nm2": 15.1, "shortest_and_mean_A": [2.75, 3.14]}, {"pair": "Zr–Cu", "per_nm2": 15.1, "shortest_and_mean_A": [2.76, 3.11]}], "the_film_is_reconstructed_here": "Its atoms under the outermost cations lie up to 0.6 Å from the bulk's sites.", "Bader_charge_of_the_electrode's_nearer_half_e_per_nm2": -1.9, "outermost_non-metals'_mean_Bader_charges_e": {"O": -1.28}, "search": "PET-MAD relaxed 192 structures, and DFT tried 4. In J/m² over the chosen one they had 0.00, 0.18, 0.21, 0.22 in r²SCAN+rVV10, roughly, and 0.00, 0.16, 0.18, 0.19 on PET-MAD."}}, "r²SCAN+rVV10_structure": {"formula": "O96Zr24Hf24Cu75", "cell_A": [[5.247, 5.035, 0.0], [-5.242, 10.07, 0.0], [-0.524, 5.297, 31.282]], "only_these_atoms_are_printed": "those from 0.7 Å inside the outermost cations' planes to 3.7 Å outside", "atoms_x_y_z_A": "Cu 4.16 4.48 -3.05; Cu -3.85 8.91 -3.01; Cu -3.14 6.55 -3.00; Cu -0.73 5.92 -2.97; Cu -1.41 8.21 -2.97; Cu 3.43 6.88 -2.97; Cu 0.77 1.18 -2.95; Cu -0.01 3.51 -2.91; Cu 2.82 9.28 -2.91; Cu 0.40 9.94 -2.90; Cu 2.50 2.80 -2.89; Cu 1.03 7.54 -2.86; Cu 1.70 5.20 -2.85; Cu -2.06 10.60 -2.63; Cu -0.30 12.25 -2.46; O 4.55 5.86 -1.70; O 1.01 8.80 -1.26; O -1.42 3.69 -1.25; O 1.36 3.97 -1.23; O -1.75 9.03 -1.22; O 0.71 13.59 -1.18; Zr -2.87 7.69 -0.05; Zr 2.45 7.73 -0.02; Hf -0.16 4.86 0.00; Hf -0.22 9.88 0.01; Hf 5.07 4.99 0.02; Zr 2.37 2.59 0.04; O -1.92 5.94 0.54; O 0.70 6.60 0.63; O -1.92 10.98 0.67; O 3.30 5.97 0.68; O 0.70 11.58 0.69; Hf 0.17 12.57 17.39; Hf 0.13 7.52 17.43; O -0.52 10.73 17.43; Zr -2.45 10.08 17.45; O -3.15 6.93 17.46; Zr -2.49 5.06 17.47; Hf 0.17 2.49 17.47; Zr 2.76 5.04 17.50; O -0.56 5.67 17.57; O -3.14 11.92 17.69; O 1.99 6.84 17.83; O 4.61 5.77 17.90; Cu -0.18 4.89 19.72; Cu -3.36 7.86 19.86; Cu -2.34 11.93 19.92; Cu 1.61 6.57 19.93; Cu 4.10 5.88 20.00; Cu -0.55 13.56 20.01; Cu 0.11 11.21 20.03; Cu 3.34 8.28 20.03; Cu 0.83 8.89 20.04; Cu -0.91 7.23 20.09; Cu -1.61 9.51 20.09; Cu -4.00 10.19 20.10; Cu 2.27 4.21 20.11; Cu -2.69 5.51 20.19; Cu 0.50 2.61 20.20"}}, "run_times": ["r²SCAN+rVV10 relaxation of the film's bulk crystal in VASP (12 atoms): 974 s on 32 vCPUs (AMD EPYC).", "r²SCAN+rVV10, PBEsol, LDA, RPBE, TASK band edges of the film's bulk crystal in VASP (12 atoms): 110 s on 32 vCPUs (AMD EPYC).", "HSE06 band edges of the film's bulk crystal in VASP (12 atoms): 2,856 s on 32 vCPUs (AMD EPYC).", "r²SCAN+rVV10 Berry phases and PBEsol optical permittivity of the film's bulk crystal in VASP (12 atoms): 1,084 s on 32 vCPUs (AMD EPYC).", "r²SCAN+rVV10 relaxation of an electrode's bulk crystal in VASP (4 atoms): 247 s on 16 vCPUs (AMD EPYC).", "search for an interface's structure with the learned potential PET-MAD, 2 runs (147 atoms): 1,054 to 1,317 s each on 32 vCPUs (AMD EPYC).", "first relaxation of a capacitor with the learned potential PET-MAD, 8 runs (183 to 219 atoms): 16 to 40 s each on 8 vCPUs (AMD EPYC, Intel Xeon).", "r²SCAN+rVV10 relaxation of a capacitor in VASP, with steps from PET-MAD, 8 runs (183 to 219 atoms): 3,574 to 12,910 s each on 32 vCPUs (AMD EPYC, Intel Xeon).", "r²SCAN+rVV10 single point of a capacitor in VASP, with Bader charges by critic2 (219 atoms): 4,131 s on 32 vCPUs (Intel Xeon).", "PBEsol, LDA, RPBE single points of a capacitor in VASP (219 atoms): 3,800 s on 32 vCPUs (AMD EPYC).", "PBEsol single point of a capacitor in VASP (219 atoms): 2,885 s on 32 vCPUs (Intel Xeon).", "r²SCAN+rVV10 single point of a capacitor with spin in VASP (219 atoms): 8,069 s on 32 vCPUs (Intel Xeon).", "single points of a capacitor in VASP, with no result: 6,151 s on 32 vCPUs (Intel Xeon).", "r²SCAN+rVV10 band edges and Berry phase of a crystal that repeats the film's middle in VASP (12 atoms): 199 s on 32 vCPUs (AMD EPYC)."]}